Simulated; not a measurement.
{"formula": "Ca2PdP2", "space_group": "C2/m", "property": "orbital make-up of the electronic states", "method": {"name": "r²SCAN, with Löwdin's projections of the states", "program": "our DFT code", "known_error": "In our tests on 61 crystals, our DFT code and VASP agreed within 0.05 eV on a centre and 1 point on a share nine times in ten, but another choice of orbitals often changes a share by 10 to 60% of itself, and typically moves a centre by 0.1 eV, or by 0.3 for an early metal's d and 0.7 for a metal's p."}, "notes": ["Our DFT code projects the states on free atoms' orbitals, made orthogonal by Löwdin's method, and our own script averages over energy, so counts and shares are approximate.", "A shell's centre is the mean energy of the middle 80% of its filled states, over all its element's atoms, and its marks are the means around their 10% and 90% points. Its count includes its share of the bonds, so a formally empty shell has one too.", "Energies are from the Fermi level, and states are counted down to −12 eV, or −17 for P 3p. A shell may have gaps between its marks, so its centre is a mean and needn't be a level. Weight in a distant band can pull a mark far out, and the centre too.", "Densities of states are of both spins, and are converged to about 5%, except beside narrow peaks and in dips. Those at the Fermi level are averaged over about 0.1 eV, so beside a steep edge they take in its tail.", "The rest of the states lies in shells that aren't named, such as most elements' outer s, or in no orbital, as between the atoms. Most metals' empty p shells aren't projected on, so their neighbours' counts and shares take in part of that weight.", "The empty d shell of Ca is projected on for the shares, and not for the counts.", "The d shell of Ca is wide enough to take in part of the neighbours' states, so its weight at the Fermi level can be too high."], "structure": {"cell": {"a": 10.312, "b": 4.259, "c": 10.379, "beta": 116.26}, "sites": [["Ca", "4i", 0.097, 0, 0.4007], ["Ca", "4i", 0.2924, 0, 0.8578], ["Pd", "4i", 0.4394, 0, 0.186], ["P", "4i", 0.0301, 0, 0.9077], ["P", "4i", 0.3875, 0, 0.3964]], "relaxed_in": "r²SCAN", "starting_structure": "a calculated one from the Alexandria database"}, "values": {"filled_shells": {"Pd 4d": {"electrons_per_atom": 9.4, "centre_eV": -3.96, "lower_mark_eV": -5.5, "upper_mark_eV": -2.3}, "P 3p": {"electrons_per_atom": 4.3, "centre_eV": -4.01, "lower_mark_eV": -6.6, "upper_mark_eV": -1.5}}, "states_at_the_fermi_level_per_eV_per_atom": 0.21, "mean_states_per_eV_per_atom_in_ranges_from_the_fermi_level": {"−1.5 to 0 eV": 0.2, "−0.3 to 0 eV": 0.084, "0 to 0.3 eV": 0.52, "0 to 1.5 eV": 0.47}, "shares_at_the_fermi_level_percent": {"Ca 3d": 42, "P 3p": 24, "Pd 4d": 5, "the rest": 29}, "states_at_the_fermi_level_per_eV_per_atom_of_its_element": {"Ca 3d": 0.23, "Pd 4d": 0.055, "P 3p": 0.13}}, "ground_state": {"method": "r²SCAN", "program": "our DFT code", "energy_above_hull_meV_per_atom": 62, "magnetic_order": "none"}, "notes_on_the_results": {"notes": ["Within 1.5 eV of the Fermi level the density of states, per eV and atom and averaged over about 0.1 eV, is highest (0.72) at +0.50 eV. It stays above half of that from +0.03 to +0.83 eV. Within 1.5 eV of the Fermi level it is lowest (0.062) at −0.25 eV."]}, "run_times": {"this_property": ["Our DFT code, r²SCAN single point with density of states, 2 runs (10 atoms, 9×9×9 k-mesh, 17×17×17 k-mesh for the density of states): 77 to 78 s each on 16 vCPUs (AMD EPYC).", "Of these, the runs added for the analysis of the shells (methods run: r²SCAN) used 21 vCPU-minutes.", "Of these, the runs added for the analysis of the Fermi level (methods run: r²SCAN) used 21 vCPU-minutes.", "A calculation may also rest on runs that weren't added for it."]}}